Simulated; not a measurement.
{"material": "amorphous Zn₅₀Ga₂₃Zr₁₆Al₁₁ oxide", "family": "amorphous oxide semiconductors", "design": {"base": "Zn", "second": "Al", "second_percent": 11, "third": "Ga", "third_percent": 23, "fourth": "Zr", "fourth_percent": 16}, "nominal_atomic_percent": {"Al": 4.72, "Ga": 9.87, "O": 57.08, "Zn": 21.46, "Zr": 6.87}, "method": "One cell of this glass, which learned potentials quenched from the melt and DFT then relaxed. One cell's values scatter about the glass's. Springs kept the hot anions from pairing. So fast a quench leaves more disorder than a real glass has, and the composition may really crystallise or unmix. VASP then calculated the cells in r²SCAN+rVV10 at one k-point, without spin. A cell counts as relaxed if no force is over 0.15 eV/Å. A learned potential proposes how the ions follow a strain or a field, and directions in which it slides are pinned. That can leave one cell's modulus a fifth too high. The moduli are Voigt's averages, an upper bound. Neighbours are counted within 1.32 times the cation's usual distance to its three nearest anions, and their means are over the cations. The mean bond length averages each kind of bond's median. The formation energy is from the elements' crystals and molecules, whose runs had their own cutoff and k-meshes, with no correction. The electrons' responses are plain r²SCAN's. The spectrum is of independent electrons on a finer mesh, with the empty bands raised by HSE06's shift. Tauc's line is fitted where α is 30,000 to 200,000 per cm, and no gap is given where it ends well below the cells' lowest transitions. The index is at 633 nm, from ε∞ in a finite field, with that spectrum's dispersion.", "check_against_measurements": {"summary": "Against measurements on dense films and bulk glasses of oxides and oxynitrides, this method's mean error, and its root-mean-square error in a change, were: density 1% low and 5% (45 cases); Young's modulus 18% low and 21% (29 cases); index 1% high and 3% (34 cases); dielectric constant κ 3% low and 37% (76 cases); Tauc gap 13% low and 23% (31 cases, and 1 with no value). Over amorphous materials of all sorts, they were 1% high and 2% for 50 bond lengths, and 1% high and 13% for 53 coordination numbers. No formation energy or thermal conductivity was compared.", "properties": {"density": {"bar": "met", "least_change_taken_as_resolved": "12%"}, "Young's modulus": {"bar": "missed, with an error in a change of 21% (23% among films), against a bar of 11% and 64% for predicting no change", "least_change_taken_as_resolved": "26%"}, "refractive index": {"bar": "missed, with an error in a change of 4.1% among films, against a bar of 3.5% and 19% for predicting no change", "least_change_taken_as_resolved": "7%"}, "dielectric constant κ": {"bar": "missed, with an error in a change of 37% (45% among films), against a bar of 15% and 90% for predicting no change", "least_change_taken_as_resolved": "57%"}, "mean bond length": {"bar": "missed, with an error in a change of 2.7% among films, against a bar of 2% and 22% for predicting no change", "least_change_taken_as_resolved": "4%"}, "mean coordination number": {"bar": "missed, with an error in a change of 13% (15% among films), against a bar of 10% and 69% for predicting no change", "least_change_taken_as_resolved": "17%"}}}, "atoms_in_the_cell": {"Al": 5, "Ga": 9, "O": 56, "Zn": 21, "Zr": 7}, "density_g_per_cm3": 5.128, "youngs_modulus_gpa": 104.504, "mean_coordination": 4.571, "mean_bond_length_angstrom": 1.963, "formation_energy_ev_per_atom": -2.298, "static_dielectric_constant": 15.478, "refractive_index": 1.953, "bulk_modulus_gpa": 97.174, "shear_modulus_gpa": 39.562, "electronic_dielectric_constant": 3.699, "hse06_gap_between_levels_at_gamma_ev": 3.81, "failures": [], "structure_from_the_learned_potential": {"cubic_cell_side_angstrom": 10.631, "positions_angstrom": {"Al": [[2.8, 0.555, 8.077], [10.575, 10.16, 6.219], [1.578, 1.975, 10.562], [8.224, 6.152, 9.465], [3.635, 7.17, 4.367]], "Ga": [[5.256, 9.62, 2.964], [7.052, 0.557, 0.025], [8.92, 2.021, 2.062], [0.557, 7.259, 9.706], [5.644, 1.474, 7.924], [6.037, 1.76, 2.707], [7.244, 7.776, 4.36], [8.501, 5.266, 1.966], [5.879, 7.011, 7.084]], "O": [[6.893, 5.308, 2.879], [9.355, 8.653, 2.398], [4.799, 4.996, 0.299], [2.639, 0.773, 4.209], [8.743, 6.75, 4.369], [9.638, 9.675, 7.67], [6.046, 5.206, 6.537], [4.519, 7.925, 0.575], [5.973, 8.964, 7.475], [1.388, 0.005, 7.187], [4.14, 0.865, 7.012], [2.11, 4.083, 2.466], [1.947, 6.893, 3.361], [3.79, 8.647, 3.278], [7.789, 9.136, 5.42], [0.943, 3.628, 10.518], [4.73, 7.037, 8.575], [4.882, 3.149, 3.098], [1.346, 7.361, 8.099], [6.527, 8.235, 2.663], [5.56, 0.336, 4.228], [4.41, 6.001, 2.966], [10.343, 8.695, 10.421], [8.923, 3.628, 1.181], [5.587, 7.176, 5.097], [1.969, 6.581, 0.209], [2.715, 1.717, 1.237], [6.273, 2.267, 0.784], [5.47, 0.208, 1.654], [2.801, 4.945, 8.003], [6.963, 1.172, 6.731], [7.632, 6.461, 0.541], [0.313, 0.793, 10.252], [3.459, 5.516, 5.216], [0.018, 1.388, 2.418], [9.943, 5.904, 9.659], [7.651, 6.956, 8.021], [8.615, 3.728, 6.054], [10.191, 5.885, 2.263], [7.823, 4.435, 9.276], [5.405, 0.525, 9.524], [1.057, 3.204, 4.759], [3.261, 9.695, 8.94], [5.595, 3.223, 8.429], [2.589, 1.944, 9.11], [8.489, 0.417, 1.247], [7.718, 2.107, 3.465], [0.339, 9.144, 4.892], [1.347, 9.246, 2.25], [9.78, 1.099, 6.113], [6.959, 9.275, 10.346], [8.131, 1.325, 9.305], [0.446, 6.042, 5.358], [4.812, 3.174, 5.618], [10.501, 2.875, 8.15], [2.897, 8.118, 5.715]], "Zn": [[1.756, 5.007, 4.214], [4.145, 1.466, 5.153], [4.345, 4.156, 7.215], [2.647, 7.864, 1.652], [9.302, 5.374, 5.534], [3.436, 6.025, 9.601], [4.379, 1.322, 0.39], [1.954, 6.269, 6.625], [2.383, 8.772, 7.417], [6.245, 3.744, 10.215], [7.943, 8.497, 1.142], [8.081, 1.826, 5.339], [1.584, 3.67, 8.57], [3.879, 4.126, 1.773], [2.214, 9.515, 4.248], [9.659, 3.853, 9.902], [7.279, 3.969, 7.449], [6.238, 10.187, 5.908], [0.983, 5.124, 1.195], [8.062, 8.731, 7.366], [10.5, 2.918, 6.17]], "Zr": [[9.8, 0.906, 8.515], [10.607, 7.531, 3.642], [1.695, 2.136, 3.168], [5.656, 6.513, 1.508], [5.326, 4.774, 4.525], [5.098, 8.928, 9.413], [10.446, 9.989, 1.251]]}}, "structure_relaxed_by_dft": {"cubic_cell_side_angstrom": 10.592, "positions_angstrom": {"Al": [[2.823, 0.565, 8.01], [0.011, 10.128, 6.149], [1.543, 1.935, 10.463], [8.198, 6.101, 9.41], [3.645, 7.117, 4.408]], "Ga": [[5.268, 9.577, 2.958], [7.008, 0.541, 0.087], [8.874, 2.01, 2.094], [0.475, 7.254, 9.704], [5.664, 1.468, 7.912], [5.976, 1.78, 2.714], [7.208, 7.762, 4.333], [8.455, 5.219, 1.957], [5.831, 6.995, 7.069]], "O": [[6.846, 5.28, 2.86], [9.429, 8.626, 2.459], [4.77, 5.026, 0.291], [2.678, 0.852, 4.151], [8.671, 6.685, 4.433], [9.645, 9.635, 7.598], [6.0, 5.205, 6.526], [4.457, 7.962, 0.634], [5.955, 8.918, 7.46], [1.447, 0.004, 7.09], [4.192, 0.826, 6.958], [2.064, 4.139, 2.419], [1.922, 6.953, 3.404], [3.794, 8.655, 3.424], [7.782, 9.124, 5.385], [0.888, 3.573, 10.445], [4.781, 6.987, 8.649], [4.765, 3.14, 3.105], [1.233, 7.4, 8.094], [6.552, 8.216, 2.62], [5.603, 0.349, 4.217], [4.402, 6.038, 2.927], [10.056, 8.608, 10.43], [8.897, 3.595, 1.176], [5.573, 7.127, 5.057], [1.921, 6.569, 0.207], [2.682, 1.746, 1.184], [6.23, 2.286, 0.818], [5.419, 0.212, 1.644], [2.774, 4.928, 7.955], [7.093, 1.084, 6.852], [7.622, 6.422, 0.533], [0.284, 0.743, 10.139], [3.497, 5.344, 5.113], [0.028, 1.392, 2.398], [9.905, 5.819, 9.643], [7.671, 6.902, 7.948], [8.546, 3.68, 6.054], [10.138, 5.856, 2.285], [7.748, 4.405, 9.24], [5.39, 0.525, 9.512], [1.056, 3.203, 4.719], [3.247, 9.685, 8.923], [5.509, 3.211, 8.417], [2.564, 1.956, 9.02], [8.444, 0.384, 1.313], [7.66, 2.166, 3.48], [0.46, 9.123, 4.818], [1.545, 9.431, 1.986], [9.764, 1.078, 6.024], [6.933, 9.213, 10.332], [8.102, 1.393, 9.385], [0.415, 5.984, 5.406], [5.057, 3.094, 5.627], [10.417, 2.841, 8.093], [3.005, 7.79, 5.927]], "Zn": [[1.736, 5.004, 4.203], [4.169, 1.504, 5.114], [4.308, 4.136, 7.124], [2.649, 7.83, 1.638], [9.212, 5.368, 5.672], [3.395, 5.998, 9.566], [4.341, 1.33, 0.382], [1.918, 6.253, 6.667], [2.376, 8.744, 7.412], [6.168, 3.744, 10.189], [8.096, 8.402, 1.051], [8.017, 1.791, 5.327], [1.529, 3.673, 8.516], [3.846, 4.22, 1.788], [2.156, 9.608, 3.937], [9.547, 3.743, 9.84], [7.189, 3.928, 7.422], [6.218, 10.16, 5.922], [0.904, 5.085, 1.123], [8.065, 8.676, 7.312], [10.454, 2.907, 6.11]], "Zr": [[9.665, 0.908, 8.417], [10.512, 7.416, 3.726], [1.715, 2.188, 3.098], [5.651, 6.549, 1.475], [5.375, 4.752, 4.486], [5.078, 8.912, 9.414], [10.422, 9.996, 1.228]]}}, "run_times": ["melt and quench on the learned potential PET-MAD-S 1.6 (with VASP's single points, to correct its pressure), 6 runs (98 to 102 atoms): 2,229 to 4,253 s each on 16 vCPUs (AMD EPYC, Intel Xeon).", "r²SCAN+rVV10 relaxation in VASP, 6 runs (98 to 102 atoms): 462 to 1,704 s each on 16 vCPUs (AMD EPYC, Intel Xeon).", "r²SCAN response to a field in VASP, 4 runs (98 to 102 atoms): 1,896 to 3,205 s each on 16 vCPUs (AMD EPYC).", "r²SCAN+rVV10 force constants in VASP, 4 runs (98 to 102 atoms): 1,311 to 3,111 s each on 16 vCPUs (AMD EPYC).", "r²SCAN+rVV10 elastic constants in VASP, 6 runs (98 to 102 atoms): 2,142 to 3,179 s each on 16 vCPUs (AMD EPYC).", "HSE06 levels in VASP, 4 runs (98 to 102 atoms): 279 to 417 s each on 16 vCPUs (AMD EPYC, Intel Xeon).", "r²SCAN optical spectrum in VASP, 4 runs (98 to 102 atoms): 1,220 to 2,625 s each on 16 vCPUs (AMD EPYC, Intel Xeon)."]}